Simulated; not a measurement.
{"title": "On HfF₄(100), Al(CH₃)₃ hands one CH₃ to one Hf atom, and leaves with one of the surface's halogen atoms", "sort": "barrier of a ligand exchange", "process": "A model of a step in thermal atomic layer etching. Materials and reagents are varied systematically, so this pair needn't be a known or workable etch.", "equation": "F* + Al(CH₃)₃ → CH₃* + AlF(CH₃)₂", "notation": "A star marks what is bound to the surface. Each gas is the one written molecule, though some would condense or form dimers, as those of Al and Ga do strongly.", "surface": "HfF₄(100). The reacting atom is one of the top Hf atoms, chosen for its low coordination. It starts with 6 F as neighbours, of which 1 F is terminal. Only paths that hand the ligand to that atom were searched.", "series": [{"series": "On fluorides and fluorinated surfaces, Al(CH₃)₃ hands one CH₃ to a metal atom, and leaves with one of the surface's halogen atoms", "what_changes": "the surface", "here": "HfF₄(100)"}, {"series": "On surfaces of HfF₄, Al(CH₃)₃ hands one CH₃ to a metal atom, and leaves with one of the surface's halogen atoms", "what_changes": "the face or the site", "here": "HfF₄(100)"}, {"series": "On HfF₄(100), a reagent hands one CH₃ to one Hf atom, and leaves with one of the surface's halogen atoms", "what_changes": "the reagent", "here": "Al(CH₃)₃"}, {"series": "On HfF₄(100), M(CH₃)₃ hands one CH₃ to one Hf atom, and leaves with one of the surface's halogen atoms", "what_changes": "the central atom M", "here": "Al"}, {"series": "On HfF₄(100), a compound of Al hands one CH₃ to one Hf atom, and leaves with one of the surface's halogen atoms", "what_changes": "the ligands that stay", "here": "Al(CH₃)₃"}, {"series": "On HfF₄(100), Al(CH₃)₂L hands one L to one Hf atom, and leaves with one of the surface's halogen atoms", "what_changes": "the ligand L", "here": "CH₃"}, {"series": "On HfF₄(100), Al(CH₃)₃ hands one CH₃ after another to one Hf atom", "what_changes": "the number that the atom has already", "here": 0}, {"series": "On HfF₄(100), AlL₃ hands one L to one Hf atom, and leaves with one of the surface's halogen atoms", "what_changes": "the ligand L", "here": "CH₃"}], "method": {"slab": "The slab was cut from the crystal, at r²SCAN+rVV10's lattice, as a stoichiometric and nonpolar one whose ending the learned potential PET-MAD chose. Both its sides were relaxed in r²SCAN+rVV10 before its lowest atoms were held. For this record DFT relaxed all but the 54 held atoms of the slab's 160 (Hf₃₂F₁₂₈), in a periodic cell of 12.51 by 12.51 Å at 104° (1.52 nm²) that is 30 Å high.", "dft": "Plane-wave PAW DFT, with a cutoff of 570 eV (around which the plane waves fade out), the Γ point alone, Gaussian smearing of 0.02 eV and a dipole correction. Each gas is one molecule in a box, at the same cutoff. Structures were converged on r²SCAN+rVV10's own forces, to 0.03 eV/Å unless a doubt says otherwise, by our optimiser, in which a learned potential only chooses the next point. Each energy is then a single point with a search for lower electronic states, magnetic ones included. The values in HSE06-D3(BJ), rev-vdW-DF2, RPBE and ωB97M-V are such single points on r²SCAN+rVV10's structures, and not those methods' own minima or saddles. RPBE has no dispersion term, so can put a state that dispersion binds, as it does a large adsorbed molecule, far too high.", "search": "Paths were searched with the potential PET-MAD (PET-MAD-S 1.6, learned from r²SCAN without spin), with D3(BJ) added. From 45 choices of reacting atoms it relaxed 224 poses with the bonds half made, tried to climb from 44 of them to saddles, and drove the bonds from 20 other starts, and found 25 paths, repeats included. The choices were of these sorts: Al goes to a terminal F of the same Hf atom; Al goes to a terminal F that isn't bonded to that Hf atom; Al goes to a bridging F of the same Hf atom; Al goes to a bridging F that isn't bonded to that Hf atom. 2 of the lowest paths were then tried in DFT. The record gives one that runs downhill from the gas if there is one, and otherwise the lowest, preferring those without side reactions. Each saddle has a negative curvature in DFT, and was followed down on both sides. A lower path, or another reaction altogether, may exist. Any barrier between the gas and the path's start wasn't searched for in DFT. Where a path's products lie above its saddle, it was ranked mostly by their energy in the potential. The potential also searched for deeper bound states, from about 30 starts in which the ligand had already passed. DFT relaxed the deeper bound state itself from a given start, which came from the matching slab of Zr.", "zero_point_terms": "They are harmonic, from the vibrations of 20 atoms at and around the reacting bonds, with all the others held.", "warnings": "The optimiser's points go through the program's interface for dynamics, which can warn of a trajectory's energy whenever the search jumps to an unrelated structure. A real change of electronic state at a given structure shows against its single point, and is then listed as a doubt."}, "known_errors": ["This sort missed our check against the temperatures at which chlorosilanes begin to exchange Cl for F on fluoride powders, which tests only an order. Over 14 cases, the path's highest point over the free reagent in r²SCAN+rVV10 put 16 of 22 like pairs (73%) in the measured order, where the mark was 75% and chance gives 50%. No other reagent or sort of surface was tested. Si(CH₃)₄, which doesn't react, lay above SiCl₄ on 5 of the 5 fluorides that have both values, where the mark was 5 of 6. No single step's measured barrier was found.", "A search with twice the effort and another seed led DFT to a highest saddle or a product over 0.1 eV lower in 8 of 28 repeated cases (by up to 1.19 eV), and to another sort of outcome in 3. On bare oxides alone, it found a lower one in 4 of 7. A finer k-mesh changed 14 cases' energies by 0.003 eV on average (0.4% of their mean size), and by at most 0.01.", "Molecules and crystals passed our check of the changes between like cases, against measured or tabulated enthalpies, which include the vibrations that these energies lack. r²SCAN+rVV10's mean errors, with their shares of the enthalpies' mean size, were 0.17 eV (5%) for 19 sublimations of halides, 0.10 eV (9%) for 13 gaseous dimers and adducts, 0.31 eV (33%) for 9 gas reactions that each exchange two to four F for Cl (half of it from InF₃ alone) and 0.33 eV (35%) for 4 reactions that form gaseous acetylacetonates. In the first two groups its values mostly lie above the enthalpies. On r²SCAN+rVV10's structures the four shares were 4, 8, 50 and 52% in HSE06-D3(BJ); 11, 10, 39 and 46% in rev-vdW-DF2; 43, 42, 41 and 53% in RPBE; 4, 5, 35 and 24% in ωB97M-V.", "Energies are electronic ones, extrapolated to no smearing, with no zero-point, thermal or entropy terms and no spin–orbit coupling. They hold for this slab and coverage, and the slab's size wasn't varied for this case."], "reacting_bonds": {"site_and_mechanism": "Al goes to a terminal F of the same Hf atom", "bonds_to_form": ["C166–Hf30", "Al161–F148"], "bonds_to_break": ["Al161–C166"], "bonds_free_to_break_or_stay": ["F148–Hf30"]}, "outcome": "One saddle was found on the path. This path's largest rise is from the path's end to the products apart. Off this path, a larger rise is the leaving molecule's desorption (with any later settling of the surface), after the exchange, from the most strongly bound state that was found.", "values": [{"quantity": "barrier", "definition": "The energy of the saddle less that of the path's start.", "eV": {"r²SCAN+rVV10": 0.18, "HSE06-D3(BJ)": 0.18, "rev-vdW-DF2": 0.16, "RPBE": 0.21, "ωB97M-V": 0.11}, "agreement": "The slab's 4 methods with dispersion span 0.07 eV, or 39% of r²SCAN+rVV10's value.", "zero_point_term_to_add_eV": {"r²SCAN+rVV10": -0.03}}, {"quantity": "saddle's energy from the gas", "definition": "The energy of the saddle less that of the reactants apart. It's negative where the saddle lies below the gas's level.", "eV": {"r²SCAN+rVV10": -1.33, "HSE06-D3(BJ)": -1.23, "rev-vdW-DF2": -1.0, "RPBE": 0.05, "ωB97M-V": -1.35}, "agreement": "The slab's 4 methods with dispersion agree on the sign, and span 0.35 eV, or 26% of r²SCAN+rVV10's value. RPBE, without dispersion, has the opposite sign to r²SCAN+rVV10.", "zero_point_term_to_add_eV": {"r²SCAN+rVV10": 0.08}}, {"quantity": "reverse barrier", "definition": "The energy of the saddle less that of the path's end.", "eV": {"r²SCAN+rVV10": 0.45, "HSE06-D3(BJ)": 0.43, "rev-vdW-DF2": 0.38, "RPBE": 0.34, "ωB97M-V": 0.43}, "agreement": "The slab's 4 methods with dispersion span 0.07 eV, or 16% of r²SCAN+rVV10's value.", "zero_point_term_to_add_eV": {"r²SCAN+rVV10": -0.01}}, {"quantity": "largest rise", "definition": "Each method's own largest rise from one state to a later one, between the reactants and the products, among the path's states that it calculated. In r²SCAN+rVV10 it's from the path's end to the products apart.", "eV": {"r²SCAN+rVV10": 1.96, "HSE06-D3(BJ)": 1.81, "rev-vdW-DF2": 1.58, "RPBE": 0.61, "ωB97M-V": 1.92}, "agreement": "The slab's 4 methods with dispersion span 0.38 eV, or 19% of r²SCAN+rVV10's value.", "zero_point_term_to_add_eV": {"r²SCAN+rVV10": -0.09}}, {"quantity": "adsorption energy", "definition": "The energy of the path's start less that of the reactants apart. It's negative where the gas binds. That state is a chemically bound adduct, with Al161–F148 formed. Only places near the reacting sites were searched.", "eV": {"r²SCAN+rVV10": -1.51, "HSE06-D3(BJ)": -1.41, "rev-vdW-DF2": -1.15, "RPBE": -0.16, "ωB97M-V": -1.46}, "agreement": "The slab's 4 methods with dispersion agree on the sign, and span 0.36 eV, or 24% of r²SCAN+rVV10's value. RPBE, without dispersion, has the same sign as r²SCAN+rVV10.", "zero_point_term_to_add_eV": {"r²SCAN+rVV10": 0.11}}, {"quantity": "reaction energy", "definition": "The energy of the products apart less that of the reactants apart. It's negative where the step releases energy. The surface after was relaxed from this path's end, and may not be in its lowest form.", "eV": {"r²SCAN+rVV10": 0.18, "HSE06-D3(BJ)": 0.15, "rev-vdW-DF2": 0.2, "RPBE": 0.33, "ωB97M-V": 0.14}, "agreement": "The slab's 4 methods with dispersion agree on the sign, and span 0.06 eV, or 33% of r²SCAN+rVV10's value. RPBE, without dispersion, has the same sign as r²SCAN+rVV10.", "zero_point_term_to_add_eV": {"r²SCAN+rVV10": -0.01}}, {"quantity": "reaction energy before anything leaves", "definition": "The energy of the path's end less that of the reactants apart.", "eV": {"r²SCAN+rVV10": -1.78, "HSE06-D3(BJ)": -1.66, "rev-vdW-DF2": -1.38, "RPBE": -0.29, "ωB97M-V": -1.78}, "agreement": "The slab's 4 methods with dispersion agree on the sign, and span 0.40 eV, or 22% of r²SCAN+rVV10's value. RPBE, without dispersion, has the same sign as r²SCAN+rVV10.", "zero_point_term_to_add_eV": {"r²SCAN+rVV10": 0.08}}, {"quantity": "desorption energy of what leaves", "definition": "The energy of the products apart less that of the path's end. It includes the surface's relaxation afterwards, and no barrier to it was searched for.", "eV": {"r²SCAN+rVV10": 1.96, "HSE06-D3(BJ)": 1.81, "rev-vdW-DF2": 1.58, "RPBE": 0.61, "ωB97M-V": 1.92}, "agreement": "The slab's 4 methods with dispersion agree on the sign, and span 0.38 eV, or 19% of r²SCAN+rVV10's value. RPBE, without dispersion, has the same sign as r²SCAN+rVV10.", "zero_point_term_to_add_eV": {"r²SCAN+rVV10": -0.09}}, {"quantity": "energy of the deepest bound state that was found", "definition": "From the reactants apart. DFT relaxed it from a given start. The way into it wasn't calculated. In it the exchange is done, and the molecule that is to leave is still adsorbed. It has the bonds Hf30–F148 2.09, Hf30–C166 2.17, F141–Al161 1.85, F148–Al161 1.81, Al161–C162 1.93 and Al161–C170 1.93 Å.", "eV": {"r²SCAN+rVV10": -2.02, "HSE06-D3(BJ)": -1.9, "rev-vdW-DF2": -1.57, "RPBE": -0.43, "ωB97M-V": -2.0}, "agreement": "The slab's 4 methods with dispersion agree on the sign, and span 0.45 eV, or 22% of r²SCAN+rVV10's value. RPBE, without dispersion, has the same sign as r²SCAN+rVV10."}, {"quantity": "rise from that state", "definition": "The energy of the leaving gas and the surface after the step, less that state's. It is the leaving molecule's desorption (with any later settling of the surface), after the exchange, from the most strongly bound state that was found. It matters only if the molecule reaches that state. The other values count from the path's own states.", "eV": {"r²SCAN+rVV10": 2.2, "HSE06-D3(BJ)": 2.05, "rev-vdW-DF2": 1.77, "RPBE": 0.76, "ωB97M-V": 2.14}, "agreement": "The slab's 4 methods with dispersion span 0.43 eV, or 20% of r²SCAN+rVV10's value."}], "rate_constants": {"about": "log₁₀ of rates in s⁻¹ over one saddle at one site, by harmonic transition-state theory. Each takes its method's energies, and r²SCAN+rVV10's quantum vibrations of the atoms that the zero-point terms cover, with those under 50 cm⁻¹ raised to that. The spread is that of the methods with dispersion. It isn't the whole error, since tunnelling, other paths, anharmonic motion and the other atoms' entropy are left out. None is given where a barrier is too low for the theory, or from a molecule that the method binds by under 3kT. They haven't been checked against measurements, and aren't rates of growth or etching.", "tables": [{"of": "From the path's start over the saddle. The molecule can desorb instead, so this doesn't rank gases by how readily they react. The products lie above this saddle, so the whole step can be far slower.", "rates": [{"celsius": 150, "log10_per_second": {"r²SCAN+rVV10": 10.8, "HSE06-D3(BJ)": 10.8, "rev-vdW-DF2": 11.0, "RPBE": null, "ωB97M-V": 11.6}, "spread_in_decades": 0.8}, {"celsius": 250, "log10_per_second": {"r²SCAN+rVV10": 11.2, "HSE06-D3(BJ)": 11.2, "rev-vdW-DF2": 11.4, "RPBE": null, "ωB97M-V": 11.8}, "spread_in_decades": 0.6}, {"celsius": 350, "log10_per_second": {"r²SCAN+rVV10": 11.4, "HSE06-D3(BJ)": 11.4, "rev-vdW-DF2": 11.6, "RPBE": null, "ωB97M-V": 12.0}, "spread_in_decades": 0.6}]}, {"of": "Backwards from the path's end over the saddle. The molecule can desorb instead, so this doesn't rank gases by how readily they react.", "rates": [{"celsius": 150, "log10_per_second": {"r²SCAN+rVV10": 7.3, "HSE06-D3(BJ)": 7.6, "rev-vdW-DF2": 8.1, "RPBE": 8.7, "ωB97M-V": 7.6}, "spread_in_decades": 0.8}, {"celsius": 250, "log10_per_second": {"r²SCAN+rVV10": 8.4, "HSE06-D3(BJ)": 8.5, "rev-vdW-DF2": 9.0, "RPBE": 9.5, "ωB97M-V": 8.5}, "spread_in_decades": 0.6}, {"celsius": 350, "log10_per_second": {"r²SCAN+rVV10": 9.1, "HSE06-D3(BJ)": 9.2, "rev-vdW-DF2": 9.6, "RPBE": 10.0, "ωB97M-V": 9.2}, "spread_in_decades": 0.5}]}]}, "notes": ["The bond Al161–F148 is already made at the path's start, so the reagent is chemically bound there, and any barrier to that bond's forming is unknown."], "states": {"about": "All of these are r²SCAN+rVV10's, unless a key names another method. An atom's number is its place in the cell, and a bonded neighbour is any atom within about 1.3 times the sum of the covalent radii, which at a saddle can be a mere contact. Energies count from the surface before the step, with any arriving gas far away. An imaginary wavenumber is from DFT's curvature along a direction that the optimiser's model gave, so its size is a lower limit. Stiff vibrations are the harmonic ones above 1300 cm⁻¹, of the atoms around the reacting bonds alone. A slab's gap and edges are those of the whole thin slab at its k-points, surface states and underside included, so they aren't the material's own. Where a molecule has no bound empty level, its LUMO is a state of its box. The dipole is the whole cell's, and is positive where its positive end is on top.", "in_order": [{"state": "the surface before the step", "is": "a minimum", "lengths_Å": {"F148–Hf30": 1.87}, "bonded_neighbours_Å": {"Hf30": "F148 1.87, F128 2.01, F134 2.02, F117 2.02, F139 2.04, F109 2.11", "F148": "Hf30 1.87"}, "bader_charges_e": {"Hf30": 2.91, "F148": -0.66}, "gap_eV": {"r²SCAN+rVV10": 6.04, "HSE06-D3(BJ)": 7.61}, "band_edges_from_the_vacuum_eV": {"r²SCAN+rVV10": {"highest_filled": -10.82, "lowest_empty": -4.78}, "HSE06-D3(BJ)": {"highest_filled": -11.98, "lowest_empty": -4.38}}, "dipole_e_Å": 0.0}, {"state": "the arriving gas", "is": "a molecule of AlC₃H₉", "lengths_Å": {"Al161–C166": 1.95}, "bonded_neighbours_Å": {"Al161": "C162 1.95, C166 1.95, C170 1.95", "C166": "H168 1.09, H167 1.09, H169 1.10, Al161 1.95"}, "bader_charges_e": {"Al161": 2.35, "C166": -0.75}, "homo_lumo_gap_eV": {"r²SCAN+rVV10": 5.76, "HSE06-D3(BJ)": 6.42}}, {"state": "the path's start", "is": "a minimum", "energy_eV": -1.51, "lengths_Å": {"C166–Hf30": 2.34, "Al161–F148": 1.83, "Al161–C166": 2.19, "F148–Hf30": 2.05}, "bonded_neighbours_Å": {"Hf30": "F134 2.04, F128 2.04, F148 2.05, F117 2.05, F109 2.06, F139 2.10, C166 2.34", "F148": "Al161 1.83, Hf30 2.05", "Al161": "F148 1.83, C170 1.94, C162 1.94, C166 2.19", "C166": "H169 1.09, H167 1.10, H168 1.11, Al161 2.19, Hf30 2.34"}, "bader_charges_e": {"Hf30": 2.85, "F148": -0.83, "Al161": 2.42, "C166": -0.74, "sum over the atoms from the gas": 0.29}, "gap_eV": {"r²SCAN+rVV10": 2.82, "HSE06-D3(BJ)": 3.87}, "dipole_e_Å": 0.46}, {"state": "the saddle", "is": "a saddle", "energy_eV": -1.33, "lengths_Å": {"C166–Hf30": 2.24, "Al161–F148": 1.77, "Al161–C166": 2.74, "F148–Hf30": 2.13}, "angles_deg": {"Al161–C166–Hf30": 87, "F148–Hf30–C166": 78, "C166–Al161–F148": 72, "Hf30–F148–Al161": 123}, "imaginary_wavenumber_per_cm": 66, "bonded_neighbours_Å": {"Hf30": "F134 2.04, F117 2.05, F128 2.06, F109 2.11, F139 2.12, F148 2.13, C166 2.24", "F148": "Al161 1.77, Hf30 2.13", "Al161": "F148 1.77, C170 1.92, C162 1.93", "C166": "H169 1.09, H168 1.10, H167 1.10, Hf30 2.24"}, "bader_charges_e": {"Hf30": 2.81, "F148": -0.85, "Al161": 2.41, "C166": -0.54}, "gap_eV": {"r²SCAN+rVV10": 3.17, "HSE06-D3(BJ)": 4.22}, "dipole_e_Å": 0.55}, {"state": "the path's end", "is": "a minimum", "energy_eV": -1.78, "lengths_Å": {"C166–Hf30": 2.18, "Al161–F148": 1.82, "Al161–C166": 3.73, "F148–Hf30": 2.11}, "bonded_neighbours_Å": {"Hf30": "F117 2.06, F134 2.06, F128 2.07, F148 2.11, F109 2.14, F139 2.17, C166 2.18", "F148": "Al161 1.82, Hf30 2.11", "Al161": "F148 1.82, F150 1.88, C162 1.93, C170 1.94", "C166": "H167 1.09, H169 1.10, H168 1.10, Hf30 2.18"}, "bader_charges_e": {"Hf30": 2.79, "F148": -0.85, "Al161": 2.46, "C166": -0.5}, "gap_eV": {"r²SCAN+rVV10": 2.47, "HSE06-D3(BJ)": 3.53}, "dipole_e_Å": 0.22, "other_bonds_since_the_reactants": "F150–Al161 formed"}, {"state": "the surface after the step", "is": "a minimum", "lengths_Å": {"C166–Hf30": 2.16}, "stiff_vibrations_per_cm": [1397, 1403, 2982, 3056, 3079], "bonded_neighbours_Å": {"Hf30": "F128 2.01, F134 2.01, F117 2.04, F139 2.04, F109 2.17, C166 2.16", "C166": "H168 1.10, H169 1.10, H167 1.10, Hf30 2.16"}, "bader_charges_e": {"Hf30": 2.78, "C166": -0.58}, "gap_eV": {"r²SCAN+rVV10": 3.44, "HSE06-D3(BJ)": 4.54}, "band_edges_from_the_vacuum_eV": {"r²SCAN+rVV10": {"highest_filled": -7.99, "lowest_empty": -4.55}, "HSE06-D3(BJ)": {"highest_filled": -8.69, "lowest_empty": -4.15}}, "dipole_e_Å": 0.19}, {"state": "the leaving gas", "is": "a molecule of AlC₂H₆F", "lengths_Å": {"Al161–F148": 1.66}, "bonded_neighbours_Å": {"F148": "Al161 1.66", "Al161": "F148 1.66, C162 1.94, C170 1.94"}, "bader_charges_e": {"F148": -0.89, "Al161": 2.41}, "homo_lumo_gap_eV": {"r²SCAN+rVV10": 6.15, "HSE06-D3(BJ)": 6.68}}]}, "structures": {"about": "Positions in Å of the reacting groups and the atoms that hold them, with the vacuum along +z. The minima and saddles are r²SCAN+rVV10's. The slab is periodic in its plane, so two bonded atoms may be printed a cell apart.", "the path's start": "Hf30 4.22 6.53 17.86; F109 5.43 5.94 16.30; F117 3.92 4.51 18.09; F128 5.81 7.79 18.06; F134 3.57 8.33 17.16; F139 2.84 6.05 16.37; F148 2.51 6.76 18.96; F150 -0.97 8.23 18.84; Al161 3.07 6.48 20.69; C162 2.25 4.87 21.39; H163 2.71 3.95 21.03; H164 2.31 4.86 22.48; H165 1.19 4.82 21.12; C166 5.11 6.10 19.99; H167 4.96 5.34 20.77; H168 5.82 5.53 19.36; H169 5.69 6.91 20.41; C170 3.22 8.20 21.56; H171 3.70 8.11 22.54; H172 3.78 8.94 20.99; H173 2.23 8.63 21.74", "the saddle": "Hf30 4.16 6.54 17.90; F109 5.48 5.92 16.37; F117 3.90 4.51 18.08; F128 5.90 7.60 18.20; F134 3.67 8.38 17.21; F139 2.87 6.07 16.29; F148 2.17 6.81 18.62; F150 -0.64 7.95 18.86; Al161 1.76 6.84 20.35; C162 0.85 5.26 20.96; H163 1.47 4.36 20.94; H164 0.51 5.41 21.98; H165 -0.03 5.04 20.34; C166 4.44 6.33 20.11; H167 3.75 5.75 20.74; H168 5.36 5.72 20.15; H169 4.69 7.27 20.63; C170 2.01 8.50 21.28; H171 2.08 8.30 22.35; H172 2.90 9.07 20.99; H173 1.15 9.16 21.13", "the path's end": "Hf30 4.16 6.54 17.96; F109 5.49 5.95 16.39; F117 3.94 4.50 18.07; F128 5.85 7.73 18.11; F134 3.60 8.35 17.16; F139 2.83 6.01 16.33; F148 2.22 6.84 18.74; F150 -0.40 7.62 18.86; Al161 0.97 7.12 20.04; C162 0.46 5.43 20.83; H163 1.33 4.88 21.20; H164 -0.18 5.62 21.70; H165 -0.08 4.76 20.16; C166 4.62 6.32 20.08; H167 3.94 5.66 20.62; H168 5.63 5.91 20.19; H169 4.63 7.30 20.57; C170 1.35 8.72 21.07; H171 0.85 8.65 22.03; H172 2.42 8.85 21.28; H173 1.02 9.64 20.59", "the deeper bound state": "Hf30 4.23 6.53 17.89; F109 5.49 5.91 16.20; F117 3.83 4.51 18.12; F128 5.73 7.99 17.93; F134 3.46 8.29 17.14; F139 2.86 6.04 16.39; F141 8.01 7.20 19.10; F148 5.82 5.75 19.01; Al161 7.02 6.17 20.29; C162 8.06 4.61 20.73; H163 8.31 3.98 19.88; H164 9.00 4.88 21.21; H165 7.51 3.97 21.43; C166 3.03 6.88 19.66; H167 3.20 6.15 20.46; H168 3.17 7.88 20.07; H169 1.96 6.80 19.39; C170 6.17 7.42 21.50; H171 5.45 6.92 22.15; H172 6.90 7.91 22.15; H173 5.63 8.23 20.99"}, "run_times": ["search for a molecule's low forms with the learned potential OrbMol-v2, 2 runs (10 to 13 atoms): 18 s each on 8 vCPUs (AMD EPYC).", "search for the step's paths with the learned potential PET-MAD and D3(BJ) (173 atoms): 13,580 s on 16 vCPUs (AMD EPYC).", "r²SCAN+rVV10 relaxation, with the learned potential PET-MAD choosing the steps, 12 runs (160 to 173 atoms): 63 to 530 s each on 16 vCPUs (AMD EPYC, AMD EPYC 9755).", "r²SCAN+rVV10 single point, with a search for lower electronic states, 15 runs (160 to 173 atoms): 126 to 853 s each on 16 vCPUs (AMD EPYC, AMD EPYC 9755, Intel Xeon).", "r²SCAN+rVV10 relaxation of a molecule in the DFT code, with the learned potential PET-MAD choosing the steps, 3 runs (10 to 13 atoms): 21 to 46 s each on 8 vCPUs (AMD EPYC, Intel Xeon).", "r²SCAN+rVV10 single point of a molecule in the DFT code, with a search for lower electronic states, 5 runs (10 to 13 atoms): 26 to 53 s each on 8 vCPUs (AMD EPYC, Intel Xeon).", "r²SCAN+rVV10 search for saddles and their ends in the DFT code, with the learned potential PET-MAD choosing the steps (173 atoms): 2,460 s on 16 vCPUs (AMD EPYC).", "rev-vdW-DF2 single point of a molecule in the DFT code, with a search for lower electronic states, 4 runs (10 to 13 atoms): 19 to 33 s each on 8 vCPUs (AMD EPYC, Intel Xeon).", "RPBE single point of a molecule in the DFT code, with a search for lower electronic states, 4 runs (10 to 13 atoms): 11 to 19 s each on 8 vCPUs (AMD EPYC).", "HSE06-D3(BJ) single point of a molecule in the DFT code, with a search for lower electronic states, 4 runs (10 to 13 atoms): 29 to 46 s each on 8 vCPUs (AMD EPYC, Intel Xeon).", "ωB97M-V single point of a molecule in the DFT code, with a search for lower electronic states, 2 runs (10 to 13 atoms): 103 to 118 s each on 8 vCPUs (AMD EPYC, Intel Xeon).", "rev-vdW-DF2 single point, with a search for lower electronic states, 4 runs (160 to 173 atoms): 76 to 218 s each on 16 vCPUs (AMD EPYC, AMD EPYC 9755, Intel Xeon).", "RPBE single point, with a search for lower electronic states, 4 runs (160 to 173 atoms): 57 to 189 s each on 16 vCPUs (AMD EPYC, AMD EPYC 9755).", "HSE06-D3(BJ) single point, with a search for lower electronic states, 2 runs (160 to 173 atoms): 26 to 29 s each on one H100.", "ωB97M-V single point, with a search for lower electronic states, 3 runs (160 to 163 atoms): 65 to 97 s each on one H200.", "rev-vdW-DF2 single points on 4 structures in the DFT code, with a search for lower electronic states (173 atoms): 612 s on 16 vCPUs (AMD EPYC).", "RPBE single points on 4 structures in the DFT code, with a search for lower electronic states (173 atoms): 975 s on 16 vCPUs (Intel Xeon).", "HSE06-D3(BJ) single points on 4 structures in the DFT code, with a search for lower electronic states (173 atoms): 93 s on one H200.", "ωB97M-V single points on 4 structures in the DFT code, with a search for lower electronic states (173 atoms): 269 s on one H200.", "r²SCAN+rVV10 force constants by finite differences in the DFT code, 5 runs (160 to 173 atoms): 487 to 2,073 s each on 16 vCPUs (AMD EPYC).", "r²SCAN+rVV10 force constants by finite differences in the DFT code, 2 runs (10 to 13 atoms): 389 to 507 s each on 8 vCPUs (AMD EPYC).", "search for bound states with the learned potential PET-MAD and D3(BJ) (173 atoms): 591 s on 16 vCPUs (AMD EPYC).", "ωB97M-V single point, with a search for lower electronic states (173 atoms): 79 s on one H100.", "HSE06-D3(BJ) single point, with a search for lower electronic states, 2 runs (160 to 163 atoms): 25 to 29 s each on one H200.", "search for low forms with the learned potential PET-MAD and D3(BJ) (163 atoms): 2,060 s on 16 vCPUs (AMD EPYC).", "r²SCAN+rVV10 relaxation of a molecule in the DFT code, with the learned potential OrbMol-v2 choosing the steps, 2 runs (10 to 13 atoms): 20 to 28 s each on 16 vCPUs (AMD EPYC).", "a run of the DFT code that needed more memory, 2 runs (10 to 13 atoms): 31 to 49 s each on 8 vCPUs (AMD EPYC).", "ωB97M-V single point of a molecule in the DFT code, with a search for lower electronic states, 2 runs (10 to 13 atoms): 19 s each on one H200."]}